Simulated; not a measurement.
{"formula": "KAgIrF6", "space_group": "P312", "property": "altermagnetism and spin splitting", "method": {"name": "r²SCAN", "program": "dft", "known_error": "Its classing of a given order agreed with a second analysis for all 137 antiferromagnets in our tests, so it is as sure as the calculated order and structure."}, "notes": ["These values belong to the calculated collinear order, which may well not be the real one, and another order would have others.", "In the calculated order, spins are opposed in all of the Ir–Ir pairs at 5.12 Å and in none at 5.99 Å. The real crystal's pattern can be another.", "The values leave out spin–orbit coupling.", "The remaining notes are on the crystal's structure and ground state.", "The magnetic orders were compared without spin–orbit coupling, which is strong on Ir, and can change which is lowest.", "r²SCAN can choose the wrong magnetic order, or give one to a crystal that really has none."], "caution": "The crystal's structure or ground state is in some doubt; see the notes after the results.", "values": {"is_altermagnet": false, "largest_spin_moment_within_a_sphere_μB": 0.51}, "structure": {"cell": {"a": 5.986, "c": 5.115}, "sites": [["K", "1a", 0, 0, 0], ["Ag", "1d", "1/3", "2/3", 0.5], ["Ir", "1f", "2/3", "1/3", 0.5], ["F", "6l", 0.3968, 0.061, 0.7107]], "relaxed_in": "r²SCAN", "starting_structure": "a calculated one from the Alexandria database"}, "ground_state": {"method": "r²SCAN", "program": "dft", "energy_above_hull_meV_per_atom": 24, "magnetic_order": "antiferromagnetic", "kind_of_order_is_decided_in_this_method": false}, "notes_on_the_results": {"notes": ["It isn't an altermagnet, since a translation takes one spin's atoms to the other's, which makes the two spins' bands the same at every k-point. None of the orders that were searched is one.", "The remaining notes are on the crystal's structure and ground state.", "The magnetic order is undecided, since the lowest states are too close to rank with confidence.", "Without a U, the gap in r²SCAN of a compound with moments on an open d shell can be several times too narrow.", "Spin–orbit coupling takes the ground state's largest spin moment from 0.51 to 0.28 μB."]}}